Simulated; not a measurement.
{"material": "amorphous Si₈₂Ca₁₈ oxynitride with 73% N", "family": "silicate glasses and oxynitrides", "design": {"base": "Si", "second": "Ca", "second_percent": 18, "third": null, "third_percent": 0, "fourth": null, "fourth_percent": 0, "nitrogen": 73}, "nominal_atomic_percent": {"Ca": 7.71, "N": 41.71, "O": 15.43, "Si": 35.14}, "method": "The learned potential PET-MAD-S 1.6 cooled 6 melts of about 100 atoms (starting temperature 3500 to 4100 K) at 77 to 90 K/ps, with its pressure corrected to DFT's, to 45% of their starting temperature, and then to 300 K in a few ps. r²SCAN+rVV10 then relaxed each glass's atoms and volume at 0 K. Springs kept the hot anions from pairing. So fast a quench leaves more disorder than a real glass has, and the composition may really crystallise or unmix. VASP then calculated the cells in r²SCAN+rVV10 at one k-point, without spin. A cell counts as relaxed if no force is over 0.15 eV/Å. A learned potential proposes how the ions follow a strain or a field, and directions in which it slides are pinned. That can leave one cell's modulus a fifth too high. The moduli are Voigt's averages, an upper bound. Neighbours are counted within 1.32 times the cation's usual distance to its three nearest anions, and their means are over the cations. The mean bond length averages each kind of bond's median. The formation energy is from the elements' crystals and molecules, whose runs had their own cutoff and k-meshes, with no correction. The electrons' responses are plain r²SCAN's. The spectrum is of independent electrons on a finer mesh, with the empty bands raised by HSE06's shift. Tauc's line is fitted where α is 30,000 to 200,000 per cm, and no gap is given where it ends well below the cells' lowest transitions. The index is at 633 nm, from ε∞ in a finite field, with that spectrum's dispersion.", "check_against_measurements": {"summary": "Against measurements on dense films and bulk glasses of oxides and oxynitrides, this method's mean error, and its root-mean-square error in a change, were: density 1% low and 5% (45 cases); Young's modulus 18% low and 21% (29 cases); index 1% high and 3% (34 cases); dielectric constant κ 3% low and 37% (76 cases); Tauc gap 13% low and 23% (31 cases, and 1 with no value). Over amorphous materials of all sorts, they were 1% high and 2% for 50 bond lengths, and 1% high and 13% for 53 coordination numbers. No formation energy or thermal conductivity was compared.", "properties": {"density": {"bar": "met", "least_change_taken_as_resolved": "12%"}, "Young's modulus": {"bar": "missed, with an error in a change of 21% (23% among films), against a bar of 11% and 64% for predicting no change", "least_change_taken_as_resolved": "26%"}, "refractive index": {"bar": "missed, with an error in a change of 4.1% among films, against a bar of 3.5% and 19% for predicting no change", "least_change_taken_as_resolved": "7%"}, "dielectric constant κ": {"bar": "missed, with an error in a change of 37% (45% among films), against a bar of 15% and 90% for predicting no change", "least_change_taken_as_resolved": "45%"}, "Tauc gap": {"bar": "missed, with an error in a change of 23%, against a bar of 9% and 39% for predicting no change", "least_change_taken_as_resolved": "26%"}, "mean bond length": {"bar": "missed, with an error in a change of 2.7% among films, against a bar of 2% and 22% for predicting no change", "least_change_taken_as_resolved": "4%"}, "mean coordination number": {"bar": "missed, with an error in a change of 13% (15% among films), against a bar of 10% and 69% for predicting no change", "least_change_taken_as_resolved": "17%"}}}, "density_g_per_cm3": {"mean": 2.913, "standard_error": 0.033, "cells": 6}, "youngs_modulus_gpa": {"mean": 169.987, "standard_error": 7.844, "cells": 6}, "refractive_index": {"mean": 1.919, "standard_error": 0.014, "cells": 4}, "static_dielectric_constant": {"mean": 9.296, "standard_error": 0.382, "cells": 4}, "tauc_gap_ev": {"mean": 4.692, "standard_error": 0.182, "cells": 4}, "mean_coordination": {"mean": 4.393, "standard_error": 0.026, "cells": 6}, "mean_bond_length_angstrom": {"mean": 1.915, "standard_error": 0.005, "cells": 6}, "formation_energy_ev_per_atom": {"mean": -1.654, "standard_error": 0.017, "cells": 6}, "reuss_lower_bound_on_youngs_modulus_gpa": 162.253, "neighbours": {"Ca": {"N": {"number": 3.783, "median_distance_angstrom": 2.519}, "O": {"number": 2.37, "median_distance_angstrom": 2.477}}, "N": {"Ca": {"number": 0.696, "median_distance_angstrom": 2.519}, "Si": {"number": 2.696, "median_distance_angstrom": 1.733}}, "O": {"Ca": {"number": 1.172, "median_distance_angstrom": 2.477}, "Si": {"number": 1.849, "median_distance_angstrom": 1.662}}, "Si": {"N": {"number": 3.194, "median_distance_angstrom": 1.733}, "O": {"number": 0.815, "median_distance_angstrom": 1.662}}}, "spectrum": {"note": "Near and below the gap it includes the defect states that so fast a quench leaves.", "photon_energy_ev": [3.7, 4.2, 4.7, 5.2, 5.7, 6.2, 6.7, 7.2, 7.7], "epsilon_2": [0.029, 0.063, 0.125, 0.177, 0.435, 0.805, 1.384, 2.057, 2.727]}, "notes_on_the_results": {"remarks": ["HSE06's highest filled and lowest empty levels at Γ, which may be a defect's, lie 3.36, 3.81, 4.18, 4.42 eV apart in the cells. It puts the six levels on each side of the gap 0.95 eV further apart, on average, than r²SCAN does.", "Tauc's line is fitted to the cells' mean r²SCAN spectrum of independent electrons, raised by that much, where α is 30,000 to 200,000 cm⁻¹. α first reaches 10,000 cm⁻¹ at 4.55 eV and 100,000 cm⁻¹ at 6.15 eV.", "The cells' own indices are 1.935, 1.890, 1.948, 1.901, and those cells' mean density is 2.927 g/cm³."]}, "run_times": ["melt and quench on the learned potential PET-MAD-S 1.6 (with VASP's single points, to correct its pressure), 6 runs (98 to 101 atoms): 3,127 to 6,539 s each on 4 vCPUs (AMD EPYC, Intel Xeon).", "r²SCAN+rVV10 relaxation in VASP, 6 runs (98 to 101 atoms): 208 to 430 s each on 16 vCPUs (AMD EPYC, Intel Xeon).", "r²SCAN response to a field in VASP, 4 runs (100 to 101 atoms): 634 to 954 s each on 16 vCPUs (AMD EPYC, Intel Xeon).", "r²SCAN+rVV10 force constants in VASP, 4 runs (100 to 101 atoms): 380 to 786 s each on 16 vCPUs (AMD EPYC, Intel Xeon).", "r²SCAN+rVV10 elastic constants in VASP, 6 runs (98 to 101 atoms): 723 to 934 s each on 16 vCPUs (AMD EPYC).", "HSE06 levels in VASP, 4 runs (100 to 101 atoms): 120 to 195 s each on 16 vCPUs (AMD EPYC, Intel Xeon).", "r²SCAN optical spectrum in VASP, 4 runs (100 to 101 atoms): 455 to 483 s each on 16 vCPUs (AMD EPYC, Intel Xeon)."]}